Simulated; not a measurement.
{"formula": "Ni6Cu5Sb", "space_group": "P2/m", "property": "Mössbauer parameters", "of": {"nucleus": "121Sb"}, "method": {"name": "r²SCAN", "program": "dft", "known_error": "In our tests its isomer shifts missed 16 measured ones by 0.5 mm/s on average, and its quadrupole couplings missed 83 measured ones of various elements, three of them Sb's, by 10% in the median."}, "notes": ["The parameters are for atoms at rest. Velocities are for the γ ray of 37.13 keV. The coupling is eQVzz, for the ground level's tabulated quadrupole moment Q of −543 mb (Stone, IAEA, INDC(NDS)-0833, 2021).", "The isomer shift is against InSb, from the density at the nucleus by a straight line that is fitted to the measured shifts of 16 sites. In our tests that line put InSb itself at +0.47 mm/s, and not at zero. How well it ranks similar crystals hasn't been tested.", "Spin–orbit coupling is left out, which can move the gradients at and beside Sb. In our tests it moved some heavy elements' by next to nothing, and Bi's in Bi₂Se₃ by over half."], "structure": {"cell": {"a": 4.254, "b": 5.266, "c": 6.226, "beta": 95.69}, "sites": [["Ni", "2i", 0, 0.2414, 0], ["Ni", "4o", 0.3404, 0.2442, 0.662], ["Cu", "1d", 0.5, 0, 0], ["Cu", "2m", 0.1584, 0, 0.3347], ["Cu", "2n", 0.1562, 0.5, 0.3432], ["Sb", "1e", 0.5, 0.5, 0]], "relaxed_in": "r²SCAN", "starting_structure": "a calculated one from the Alexandria database"}, "values": {"sites": {"Sb": {"isomer_shift_mm_per_s": 3.06, "quadrupole_coupling_mm_per_s": 2.35, "Vzz_1e21_V_per_m2": -5.37, "asymmetry": 0.15, "Vzz_axis": "at 48° to its shortest bond (to Ni)"}}}, "ground_state": {"method": "r²SCAN", "program": "dft", "energy_above_hull_meV_per_atom": 61, "magnetic_order": "none"}, "notes_on_the_results": {"notes": ["By Löwdin's projections, Sb's valence shell holds 1.59 s and 3.70 p electrons, of which the p orbital along the axis of Vzz holds 1.26 electrons, and the two across it 1.22 each on average. These counts move charge from anions to cations, so they compare only between sites with like neighbours, and to about 0.03 electron. In our tests an imbalance of under 0.2 electron followed the gradient poorly. In a few test crystals an s electron was worth about −19 mm/s of shift, and a p electron +1."]}, "run_times": {"this_property": ["r²SCAN single point with electric field gradients, 2 runs (12 atoms): 34 s (1,320 k-points) and 39 s (648 k-points) on 16 vCPUs.", "r²SCAN single point (12 atoms, 648 k-points): 57 s on 16 vCPUs (Intel Xeon).", "Together these used 35 vCPU-minutes."]}}